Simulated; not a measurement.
{"formula": "Rh5IrPt4", "space_group": "P4/mmm", "property": "optical response and colour of a metal", "method": {"name": "r²SCAN", "program": "dft", "known_error": "In our tests on 21 metals, its reflectance near 633 nm missed the measured one by 4 percentage points in the median, but by 19 to 28 in copper, TiN and AuAl₂, and in an earlier test by 38 in VN."}, "notes": ["The spectrum is that of independent particles, without local fields or spin–orbit coupling. The free electrons' damping isn't calculated, but taken as 0.1 eV. The transitions between bands are smeared by 0.1 eV, and their lifetimes, which would smooth peaks and dips, are left out.", "A reflectance is a flat surface's at normal incidence, and the colour is that of its mirror reflection in daylight. They and ε are means over polarisations. The film is free-standing and has that mean ε, and the sunlight is AM1.5G. The sphere is far smaller than the wavelength, and a value for a range is a mean over photon energy.", "These are the figures of the magnetic order that is given, and can change much with that order. The plasma energy and colour can be far off if the moments are false.", "The lowest plasmon is taken as the first energy at which ε₁ rises through zero with an ε₂ under 2, or under 5 if that zero is sharp."], "caution": "The crystal's structure or ground state is in some doubt; see the notes after the results.", "values": {"unscreened_plasma_energy_of_free_electrons_eV": 7.0, "least_unscreened_plasma_energy_over_polarisations_eV": 5.89, "polarisation_of_plasmon_and_onset": "across c", "lowest_plasmon_eV": null, "interband_onset_eV": null, "reflectance_percent": {"450 nm": 75, "550 nm": 79, "633 nm": 80, "650 nm": 80}, "permittivity_at_633_nm": {"ε1": -31, "ε2": 28}, "interband_ε2": {"0.5 eV": 220, "0.75 eV": 97, "1 eV": 63, "1.25 eV": 46, "1.5 eV": 39, "2 eV": 27, "3 eV": 14, "5 eV": 4.1}, "plasmonic_quality_−ε1/ε2_at_633_nm": 1.1, "colour_CIELAB": {"L*": 91, "a*": 0, "b*": 3, "C*": 3}, "sunlight_absorbed_by_an_opaque_piece_percent": 18, "daylight_through_a_10_nm_film_percent": 12, "width_of_hyperbolic_range_eV": 0.0, "absorption_of_a_small_sphere_in_water_um2_per_um3": {"400 to 700 nm": 7.6, "700 to 1350 nm": 1.5}, "mean_interband_ε2_from_800_to_2500_nm": 79}, "structure": {"cell": {"a": 2.725, "c": 19.418}, "sites": [["Rh", "1a", 0, 0, 0], ["Rh", "2g", 0, 0, 0.2006], ["Rh", "2g", 0, 0, 0.4045], ["Ir", "1d", 0.5, 0.5, 0.5], ["Pt", "2h", 0.5, 0.5, 0.1003], ["Pt", "2h", 0.5, 0.5, 0.3015]], "relaxed_in": "r²SCAN", "starting_structure": "a calculated one from the Alexandria database"}, "ground_state": {"method": "r²SCAN", "program": "dft", "energy_above_hull_meV_per_atom": 8, "magnetic_order": "ferrimagnetic", "kind_of_order_is_decided_in_this_method": false}, "notes_on_the_results": {"notes": ["The free electrons' plasma energy is 7.00 eV (7.5 across c and 5.9 along c). The plasmon is given for light polarised across c, where the crystal conducts best. That polarisation's ε₁ first rises through zero at 8.47 eV, but with an ε₂ of 2.5 that is too damped to count as a plasmon. With such a loss a zero counts only if its width is under a fifth of its energy, and this one's width is 5.82 eV. That polarisation has no plasmon up to 24 eV.", "For light polarised across c, the ε₂ of the transitions between bands is already over 1 at 0.3 eV, the lowest energy that is looked at, so no onset is given.", "The absorption of a small sphere of it in water has no strong, clear peak between 0.5 and 5 eV, but rises to 106 μm² per μm³ by 5 eV. The sphere's plasmon needs ε₁ near −3.5 and a small ε₂.", "The remaining notes are on the crystal's structure and ground state.", "The magnetic order is undecided, since the lowest states are too close to rank with confidence. DFT often gives a metal weak moments that the real one lacks, so this one's may not be real.", "The moments vanish in a run with spin–orbit coupling, so the magnetic order that is given may exist only without it."]}, "run_times": {"this_property": ["r²SCAN single point with independent-particle optics (10 atoms, 676 k-points, 338-point k-mesh for the optics, 187 bands, k·p interpolation between the k-points, spin-polarised): 1.9 min on 16 vCPUs (AMD EPYC)."]}}